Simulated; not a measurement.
{"material": "amorphous As₄₉Se₅₁", "family": "selector and phase-change alloys", "design": {"base": "Se", "second": "As", "second_percent": 49, "third": null, "third_percent": 0, "fourth": null, "fourth_percent": 0}, "nominal_atomic_percent": {"As": 49.0, "Se": 51.0}, "method": "One cell of this glass, which learned potentials quenched from the melt and DFT then relaxed. One cell's values scatter about the glass's. The melts were cooled under a load, which was chosen to bring six trial glasses near their measured densities. So fast a quench leaves more disorder than a real glass has, and the composition may really crystallise or unmix. VASP then calculated the cells in r²SCAN+rVV10 at one k-point, without spin. A cell counts as relaxed if no force is over 0.15 eV/Å. A learned potential proposes how the ions follow a strain or a field, and directions in which it slides are pinned. That can leave one cell's modulus a fifth too high. The moduli are Voigt's averages, an upper bound. Neighbours are counted within 0.4 Å of the sum of their covalent radii but not across four-membered rings, and their means are over the atoms. The mean bond length averages each kind of bond's median. The formation energy is from the elements' crystals and molecules, whose runs had their own cutoff and k-meshes, with no correction. The electrons' responses are plain r²SCAN's. The spectrum is of independent electrons on a finer mesh, with the empty bands raised by HSE06's shift. Tauc's line is fitted where α is 100,000 to 400,000 per cm. The index is at 1550 nm, from that spectrum alone. The index leaves out the defects' absorption, below the Tauc gap or under 0.25 eV in r²SCAN. A nearly gapless cell's index can be a fifth from the others'.", "check_against_measurements": {"summary": "Against measurements on chalcogenide films and glasses, this method's mean error, and its root-mean-square error in a change, were: density 3% low and 4% (32 cases, and 1 with no value); Young's modulus 14% low and 20% (32 cases); index 7% high and 11% (18 cases); dielectric constant κ 4% high and 24% (8 cases, and 2 with no value); Tauc gap 22% low and 29% (27 cases). Over amorphous materials of all sorts, they were 1% high and 2% for 50 bond lengths, and 1% high and 13% for 53 coordination numbers. Between like materials the Tauc gap did no better than predicting no change. There were too few cases to judge dielectric constant κ. No formation energy or thermal conductivity was compared.", "properties": {"density": {"bar": "met", "least_change_taken_as_resolved": "10%"}, "Young's modulus": {"bar": "missed, with an error in a change of 20%, against a bar of 13% and 44% for predicting no change", "least_change_taken_as_resolved": "22%"}, "refractive index": {"bar": "missed, with an error in a change of 11%, against a bar of 3.5% and 22% for predicting no change", "least_change_taken_as_resolved": "13%"}, "mean bond length": {"bar": "missed, with an error in a change of 2.7% among films, against a bar of 2% and 22% for predicting no change", "least_change_taken_as_resolved": "4%"}, "mean coordination number": {"bar": "missed, with an error in a change of 13% (15% among films), against a bar of 10% and 69% for predicting no change", "least_change_taken_as_resolved": "17%"}}, "failed": {"Tauc gap, between like materials": "an error in a change of 29%, against a bar of 9% and 24% for predicting no change"}}, "atoms_in_the_cell": {"As": 48, "Se": 50}, "density_g_per_cm3": 4.415, "youngs_modulus_gpa": 18.387, "mean_coordination": 2.49, "mean_bond_length_angstrom": 2.443, "formation_energy_ev_per_atom": -0.006, "static_dielectric_constant": 12.438, "refractive_index": 2.999, "tauc_gap_ev": 1.319, "bulk_modulus_gpa": 15.957, "shear_modulus_gpa": 7.029, "electronic_dielectric_constant": 8.492, "hse06_gap_between_levels_at_gamma_ev": 1.638, "failures": [], "structure_from_the_learned_potential": {"cubic_cell_side_angstrom": 14.201, "positions_angstrom": {"As": [[6.912, 8.284, 9.856], [11.877, 2.706, 9.667], [9.656, 9.917, 8.084], [3.379, 2.966, 1.361], [2.596, 4.422, 7.027], [6.525, 5.333, 11.65], [6.826, 12.163, 14.151], [13.994, 1.879, 3.711], [9.13, 2.572, 12.174], [12.079, 5.175, 3.096], [14.163, 10.48, 6.19], [10.813, 13.014, 11.427], [8.66, 10.526, 13.559], [4.231, 6.469, 1.007], [11.761, 5.944, 9.423], [9.989, 13.873, 0.309], [1.79, 7.918, 13.859], [2.266, 9.648, 6.62], [6.73, 11.144, 2.208], [4.573, 12.885, 7.148], [3.507, 3.296, 12.031], [5.6, 11.372, 10.726], [9.683, 0.66, 8.143], [11.339, 8.772, 3.223], [5.699, 8.856, 2.244], [5.967, 0.466, 8.191], [4.997, 0.446, 10.485], [5.177, 10.624, 13.061], [3.788, 6.603, 6.7], [0.227, 1.64, 12.344], [9.091, 11.195, 11.204], [12.908, 11.826, 0.728], [13.949, 11.918, 9.473], [8.884, 6.237, 11.721], [0.294, 7.072, 12.04], [5.349, 12.701, 3.59], [10.019, 2.344, 5.484], [8.146, 4.699, 3.561], [3.362, 11.19, 3.792], [1.467, 12.71, 3.117], [3.114, 1.936, 9.927], [4.704, 1.957, 4.973], [9.204, 11.118, 2.623], [9.577, 8.363, 4.973], [11.465, 8.412, 13.811], [12.281, 0.641, 0.838], [13.564, 9.435, 9.266], [4.973, 6.271, 4.55]], "Se": [[9.397, 5.455, 9.515], [14.093, 10.981, 3.869], [11.725, 1.908, 2.796], [13.316, 9.43, 0.725], [7.85, 13.331, 8.794], [6.376, 12.161, 5.679], [5.745, 8.612, 4.619], [3.926, 7.205, 12.904], [11.623, 12.556, 9.189], [4.718, 9.293, 9.928], [3.581, 12.674, 10.619], [13.879, 9.377, 11.671], [12.306, 2.33, 13.338], [10.112, 7.604, 1.505], [1.107, 12.132, 0.779], [5.466, 4.492, 0.88], [0.395, 12.58, 7.259], [4.319, 3.365, 8.35], [3.238, 0.145, 5.794], [3.557, 9.899, 1.791], [10.184, 5.392, 4.726], [1.705, 9.045, 8.89], [12.758, 6.393, 13.626], [10.286, 14.174, 5.91], [9.316, 4.591, 13.427], [4.782, 1.427, 2.6], [12.32, 4.463, 11.247], [9.443, 13.504, 2.633], [8.589, 2.669, 7.414], [12.919, 12.527, 12.581], [6.987, 3.036, 11.072], [11.052, 8.317, 6.888], [1.847, 6.059, 1.22], [12.415, 4.227, 7.847], [13.795, 4.218, 4.467], [6.84, 5.153, 5.566], [13.082, 7.247, 3.775], [7.441, 9.008, 7.642], [6.876, 8.899, 13.179], [13.849, 1.367, 9.998], [9.351, 10.898, 4.974], [1.204, 3.858, 12.344], [5.963, 6.104, 9.422], [8.296, 2.312, 3.761], [0.951, 1.696, 1.689], [8.355, 1.409, 14.16], [2.871, 3.476, 4.768], [10.23, 9.244, 10.361], [3.726, 1.502, 13.65], [1.956, 7.534, 5.478]]}}, "structure_relaxed_by_dft": {"cubic_cell_side_angstrom": 14.157, "positions_angstrom": {"As": [[6.867, 8.289, 9.753], [12.268, 2.921, 8.85], [9.616, 10.008, 8.119], [3.415, 2.94, 1.273], [2.624, 4.306, 6.98], [6.445, 5.25, 11.5], [6.81, 12.046, 14.135], [13.884, 1.765, 3.791], [9.057, 2.479, 12.088], [12.006, 5.101, 3.289], [14.076, 10.343, 6.171], [10.693, 13.001, 11.589], [8.534, 10.317, 13.568], [4.266, 6.413, 0.855], [11.766, 6.163, 9.773], [9.919, 13.886, 0.361], [1.783, 7.851, 13.716], [2.265, 9.633, 6.601], [6.735, 11.104, 2.285], [4.727, 12.802, 7.197], [3.426, 3.32, 11.902], [5.588, 11.381, 10.737], [9.854, 0.891, 8.402], [11.302, 8.671, 3.22], [5.637, 8.828, 2.296], [6.091, 0.547, 8.104], [5.132, 0.528, 10.422], [5.063, 10.59, 13.059], [3.745, 6.539, 6.693], [0.245, 1.609, 12.178], [8.948, 11.2, 11.278], [12.787, 11.67, 0.735], [13.822, 11.884, 9.433], [8.701, 6.331, 11.693], [0.234, 6.978, 11.92], [5.404, 12.726, 3.63], [10.088, 2.385, 5.477], [8.089, 4.622, 3.674], [3.371, 11.236, 3.818], [1.342, 12.616, 3.179], [3.187, 1.934, 9.816], [4.687, 1.814, 4.858], [9.235, 11.123, 2.62], [9.535, 8.412, 5.013], [11.362, 8.211, 13.782], [12.281, 0.574, 0.88], [13.492, 9.396, 9.219], [4.98, 6.229, 4.569]], "Se": [[9.354, 5.921, 9.421], [14.082, 10.705, 3.83], [11.664, 1.902, 2.78], [13.239, 9.273, 0.709], [7.99, 13.461, 8.859], [6.478, 12.087, 5.675], [5.661, 8.584, 4.681], [3.875, 7.087, 12.684], [11.464, 12.566, 9.32], [4.695, 9.343, 9.858], [3.624, 12.743, 10.509], [13.788, 9.293, 11.619], [12.257, 2.13, 13.205], [10.087, 7.387, 1.565], [1.03, 12.006, 0.84], [5.432, 4.346, 0.883], [0.13, 12.519, 7.147], [4.432, 3.382, 8.286], [3.279, 14.135, 5.806], [3.509, 9.867, 1.845], [10.089, 5.372, 4.874], [1.725, 9.186, 8.926], [12.635, 6.192, 13.429], [10.667, 0.164, 6.263], [9.296, 4.572, 13.227], [4.761, 1.281, 2.467], [11.913, 4.041, 10.91], [9.386, 13.504, 2.689], [8.814, 2.869, 7.475], [12.834, 12.352, 12.54], [7.107, 3.058, 10.707], [11.036, 8.395, 6.915], [1.882, 6.002, 1.161], [12.7, 5.184, 7.792], [13.701, 4.077, 4.656], [6.795, 5.12, 5.677], [13.043, 7.172, 3.902], [7.414, 9.125, 7.584], [6.669, 8.781, 13.1], [13.839, 1.319, 9.832], [9.528, 10.922, 4.947], [1.094, 3.864, 12.111], [5.802, 6.138, 9.336], [8.234, 2.228, 3.866], [0.907, 1.566, 1.787], [8.308, 1.516, 0.048], [2.886, 3.38, 4.704], [10.14, 9.311, 10.391], [3.588, 1.474, 13.478], [1.899, 7.497, 5.508]]}}, "run_times": ["melt and quench on a learned NEP in LAMMPS, and an anneal on PET-MAD-S 1.6, 6 runs (98 to 102 atoms): 690 to 1,155 s each on 4 vCPUs (AMD EPYC).", "r²SCAN+rVV10 relaxation in VASP, 6 runs (98 to 102 atoms): 439 to 1,670 s each on 16 vCPUs (AMD EPYC, Intel Xeon).", "r²SCAN response to a field in VASP, 4 runs (98 to 102 atoms): 1,328 to 3,467 s each on 16 vCPUs (AMD EPYC).", "r²SCAN+rVV10 force constants in VASP, 4 runs (98 to 102 atoms): 417 to 703 s each on 16 vCPUs (AMD EPYC, Intel Xeon).", "r²SCAN+rVV10 elastic constants in VASP, 6 runs (98 to 102 atoms): 652 to 1,310 s each on 16 vCPUs (AMD EPYC, Intel Xeon).", "HSE06 levels in VASP, 4 runs (98 to 102 atoms): 167 to 212 s each on 16 vCPUs (AMD EPYC, Intel Xeon).", "r²SCAN optical spectrum in VASP, 4 runs (98 to 102 atoms): 366 to 846 s each on 16 vCPUs (AMD EPYC, Intel Xeon)."]}